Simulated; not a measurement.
{"formula": "Ti3Se", "space_group": "I-4", "property": "electric field gradients and quadrupole couplings", "method": {"name": "r²SCAN", "program": "dft", "known_error": "In our tests on 74 crystals, 83 quadrupole couplings of various elements lay typically 10% from the measured ones, and within 25% four times in five, though small ones can be far off."}, "notes": ["The gradients are for atoms at rest. Vzz is the tensor's principal value of largest size. A coupling is the size of eQVzz/h, for the isotope's tabulated quadrupole moment Q (Stone, IAEA, INDC(NDS)-0833, 2021). A site's number counts its element's sites in the structure's order."], "caution": "Some of these results are doubtful; see the notes after them.", "structure": {"cell": {"a": 10.165, "c": 5.027}, "sites": [["Ti", "8g", 0.0205, 0.1408, 0.2294], ["Ti", "8g", 0.0827, 0.603, 0.035], ["Ti", "8g", 0.183, 0.7171, 0.4937], ["Se", "8g", 0.0357, 0.2106, 0.7271]], "relaxed_in": "r²SCAN", "starting_structure": "a guess, made by putting other elements into a known structure and scaling its cell"}, "values": {"sites": {"Ti1": {"Vzz_1e21_V_per_m2": -4.88, "asymmetry": 0.69, "Vzz_axis": "at 58° to its shortest bond (to Se)", "isotope": "49Ti", "quadrupole_coupling_size_MHz": 29.1, "highest_NQR_line_MHz": 5.93}, "Ti2": {"Vzz_1e21_V_per_m2": -2.01, "asymmetry": 0.54, "Vzz_axis": "towards a neighbouring Ti", "isotope": "49Ti", "quadrupole_coupling_size_MHz": 12.0, "highest_NQR_line_MHz": 2.49}, "Ti3": {"Vzz_1e21_V_per_m2": -3.91, "asymmetry": 0.27, "Vzz_axis": "towards a neighbouring Ti", "isotope": "49Ti", "quadrupole_coupling_size_MHz": 23.3, "highest_NQR_line_MHz": 4.96}, "Se": {"Vzz_1e21_V_per_m2": 3.66, "asymmetry": 0.56}}}, "ground_state": {"method": "r²SCAN", "program": "dft", "energy_above_hull_meV_per_atom": 0, "magnetic_order": "none"}, "notes_on_the_results": {"notes": ["At Se, a coarser mesh of k-points may change the gradient by up to a quarter, or by 0.04 × 10²¹ V/m² where it is small."]}, "run_times": {"this_property": ["r²SCAN single point with electric field gradients, 2 runs (16 atoms): 21 s (375 k-points) and 46 s (1,029 k-points) on 16 vCPUs (AMD EPYC)."]}}